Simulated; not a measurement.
{"title": "Dissociative adsorption, on bare Ni(111): WCl₅ dissociates at its bond to Cl", "sort": "dissociative adsorption", "process": "Steps of this sort occur in chemical vapour and atomic layer deposition. These molecules and this surface are one of many combinations that were calculated for comparison, and need not be a working process.", "equation": "WCl₅ → WCl₄* + Cl*", "notation": "A star marks what is bound to the surface.", "surface": "bare Ni(111)", "molecules": ["WCl₅, tungsten pentachloride"], "series": [{"series": "on several surfaces: WCl₅ dissociates at its bond to Cl", "what_changes": "the surface", "here": "bare Ni(111)"}, {"series": "on bare Ni(111): MCl₅ dissociates at its bond to Cl", "what_changes": "the central atom M", "here": "W"}], "method": {"slab": "The slab was cut from the bulk crystal, with 4 atomic layers. The lowest 2 are held at the bulk's places. The cell has r²SCAN+rVV10's own lattice constants. For this record DFT relaxed all but the 32 held atoms of the slab's 64 (Ni₆₄), in a periodic cell of 9.80 by 9.80 Å at 120° (0.83 nm²) that is 27.5 Å high.", "dft": "Plane-wave PAW DFT in our DFT code, with a cutoff of 510 eV (around which the plane waves fade out), a 3×3 mesh of k-points shifted from Γ by 0.5 and 0.5 of a step, Gaussian smearing of 0.2 eV and a dipole correction. Each gas is one molecule in a box, at the same cutoff. Structures were converged on r²SCAN+rVV10's own forces, to 0.03 eV/Å unless a doubt says otherwise, by our optimiser, in which a learned potential only chooses the next point. Each energy is then a single point with a search for lower electronic states, magnetic ones included. That search keeps the metal's magnetic order.", "search": "Paths were searched with the potential PET-MAD (PET-MAD-S 1.6, learned from r²SCAN without spin), with D3(BJ) added. From 6 choices of reacting atoms it relaxed 224 poses with the bonds half made, tried to climb from 32 of them to saddles, and drove the bonds from 20 other starts, and found 43 paths, repeats included. The choices were of these sorts: over one Ni atom; with the molecule's W brought to a Ni atom bonded to nine Ni, and its Cl to a Ni atom bonded to nine Ni; with only the ligand brought to a Ni atom bonded to nine Ni. A second learned potential made 187 further searches for saddles and relaxed 200 poses of the adsorbed gas. 11 of the lowest paths were then tried in DFT. The record gives one that runs downhill from the gas if there is one, and otherwise the lowest, preferring those without side reactions. Each saddle has a negative curvature in DFT, and was followed down on both sides. A lower path, or another reaction altogether, may exist. Any barrier between the gas and the path's start wasn't searched for in DFT.", "zero_point_terms": "They are harmonic, from the vibrations of 7 atoms at and around the reacting bonds, with all the others held. Each is for r²SCAN+rVV10's own states, and needn't suit a method whose value is between others.", "warnings": "The optimiser's points go through the program's interface for dynamics, which can warn of a trajectory's energy whenever the search jumps to an unrelated structure. A real change of electronic state at a given structure shows against its single point, and is then listed as a doubt."}, "known_errors": ["This sort of step missed our check against measurements. Against 10 barriers from the gas to the dissociation of H₂, CH₄ and NH₃ on elemental metals, derived from experiments, r²SCAN+rVV10 was off by 0.34 eV on average (55% of their mean size), and too low in 9. Of 24 differences over 0.3 eV between those cases, r²SCAN+rVV10 had the right sign in 24, and was off by 0.26 eV (35%) on average. Most of the references are for a rigid face, where ours relaxes. That of H₂ on Ru is on the way in from the gas, where ours is a later saddle. No precursor was checked.", "In 97 random steps of this kind, searched with one potential, a second search with twice the tries found a path more than 0.1 eV lower, or one with no barrier, in 16, where barriers averaged 0.9 eV. Three slower ones hadn't ended, and neither search can find a mechanism that wasn't among its routes.", "On our structures, mostly of non-metals, VASP's single points repeated 133 of r²SCAN+rVV10's barriers to 0.008 eV on average (1% of their mean size), and 159 reaction energies to 0.012 eV (1%). A finer k-mesh moved such values by under 0.01 eV on average (under 1%), and by 0.17 eV at most.", "Energies are electronic ones, extrapolated to no smearing, with no zero-point, thermal or entropy terms and no spin–orbit coupling. They hold for this slab and coverage, and the slab's size wasn't varied for this case."], "doubts": ["Some of these results are doubtful; see the notes after them."], "reacting_bonds": {"site_and_mechanism": "with only the ligand brought to a Ni atom bonded to nine Ni (as the search began, since a pair that it drew together doesn't meet on the path)", "bonds_to_break": ["W65–Cl66"], "pairs_that_the_search_drew_together": ["Cl66–Ni51"]}, "outcome": "One saddle was found on the path.", "values": [{"quantity": "barrier", "definition": "The energy of the saddle less that of the path's start.", "eV": {"r²SCAN+rVV10": 0.07, "rev-vdW-DF2": 0.19, "RPBE": 0.16}, "agreement": "The slab's 2 methods with dispersion span 0.12 eV.", "zero_point_term_to_add_eV": {"r²SCAN+rVV10": -0.01}}, {"quantity": "saddle's energy from the gas", "definition": "The energy of the saddle less that of the reactants apart. It's negative where the saddle lies below the gas's level.", "eV": {"r²SCAN+rVV10": -4.0, "rev-vdW-DF2": -3.2, "RPBE": -1.01}, "agreement": "The slab's 2 methods with dispersion agree on the sign, and span 0.80 eV, or 20% of r²SCAN+rVV10's value. RPBE, without dispersion, has the same sign as r²SCAN+rVV10.", "zero_point_term_to_add_eV": {"r²SCAN+rVV10": 0.01}}, {"quantity": "reverse barrier", "definition": "The energy of the saddle less that of the path's end.", "eV": {"r²SCAN+rVV10": 0.26, "rev-vdW-DF2": 0.35, "RPBE": 0.24}, "agreement": "The slab's 2 methods with dispersion span 0.09 eV, or 35% of r²SCAN+rVV10's value.", "zero_point_term_to_add_eV": {"r²SCAN+rVV10": 0.0}}, {"quantity": "adsorption energy", "definition": "The energy of the path's start less that of the reactants apart. It's negative where the gas binds, before it reacts. Only places near the reacting sites were searched.", "eV": {"r²SCAN+rVV10": -4.07, "rev-vdW-DF2": -3.38, "RPBE": -1.17}, "agreement": "The slab's 2 methods with dispersion agree on the sign, and span 0.69 eV, or 17% of r²SCAN+rVV10's value. RPBE, without dispersion, has the same sign as r²SCAN+rVV10.", "zero_point_term_to_add_eV": {"r²SCAN+rVV10": 0.02}}, {"quantity": "reaction energy", "definition": "The energy of the path's end less that of the reactants apart. It's negative where the step releases energy. The product is the minimum in which this path ends, and may not be the lowest.", "eV": {"r²SCAN+rVV10": -4.27, "rev-vdW-DF2": -3.55, "RPBE": -1.25}, "agreement": "The slab's 2 methods with dispersion agree on the sign, and span 0.72 eV, or 17% of r²SCAN+rVV10's value. RPBE, without dispersion, has the same sign as r²SCAN+rVV10.", "zero_point_term_to_add_eV": {"r²SCAN+rVV10": 0.01}}, {"quantity": "reaction energy to the lowest product found", "definition": "The same equation's energy, to the lowest product of a separate search over sites and conformers, which a learned potential proposed and DFT relaxed. No path to that product was calculated. This case's series take this value. Its route or site, before it relaxed: over one Ni atom. In it W65 is bonded to Cl67, Ni52, Cl68, Ni56, Cl70, Cl69, Ni53 and Ni51; Cl66 is bonded to Ni62, Ni50 and Ni61.", "eV": {"r²SCAN+rVV10": -4.48, "rev-vdW-DF2": -3.88, "RPBE": -1.53}, "agreement": "The slab's 2 methods with dispersion agree on the sign, and span 0.60 eV, or 13% of r²SCAN+rVV10's value. RPBE, without dispersion, has the same sign as r²SCAN+rVV10."}], "rate_constants": {"about": "log₁₀ of rates in s⁻¹ over one saddle at one site, by harmonic transition-state theory. Each takes its method's energies, and r²SCAN+rVV10's quantum vibrations of the atoms that the zero-point terms cover, with those under 50 cm⁻¹ raised to that. The spread is that of the methods with dispersion. It isn't the whole error, since tunnelling, other paths, anharmonic motion and the other atoms' entropy are left out. None is given where a barrier is too low for the theory, or from a molecule that the method binds by under 3kT. They haven't been checked against measurements, and aren't rates of growth or etching.", "tables": [{"of": "From the path's start over the saddle. The molecule can desorb instead, so this doesn't rank gases by how readily they react.", "rates": [{"celsius": 100, "log10_per_second": {"r²SCAN+rVV10": 11.7, "rev-vdW-DF2": 10.1, "RPBE": 10.5}, "spread_in_decades": 1.6}, {"celsius": 200, "log10_per_second": {"r²SCAN+rVV10": 11.9, "rev-vdW-DF2": 10.6, "RPBE": 10.9}, "spread_in_decades": 1.3}, {"celsius": 300, "log10_per_second": {"r²SCAN+rVV10": 12.0, "rev-vdW-DF2": 11.0, "RPBE": 11.2}, "spread_in_decades": 1.0}, {"celsius": 400, "log10_per_second": {"r²SCAN+rVV10": 12.1, "rev-vdW-DF2": 11.2, "RPBE": 11.4}, "spread_in_decades": 0.9}]}, {"of": "Backwards from the path's end over the saddle.", "rates": [{"celsius": 100, "log10_per_second": {"r²SCAN+rVV10": 8.7, "rev-vdW-DF2": 7.5, "RPBE": 9.0}, "spread_in_decades": 1.2}, {"celsius": 200, "log10_per_second": {"r²SCAN+rVV10": 9.4, "rev-vdW-DF2": 8.5, "RPBE": 9.7}, "spread_in_decades": 0.9}, {"celsius": 300, "log10_per_second": {"r²SCAN+rVV10": 9.9, "rev-vdW-DF2": 9.2, "RPBE": 10.2}, "spread_in_decades": 0.7}, {"celsius": 400, "log10_per_second": {"r²SCAN+rVV10": 10.3, "rev-vdW-DF2": 9.6, "RPBE": 10.5}, "spread_in_decades": 0.7}]}]}, "notes": ["In the potential, 1 of the 43 paths that were found reached the product with no saddle.", "rev-vdW-DF2's values are less sure, since the program warned of the path's start and the path's end (lower energy magnetic state, changed order).", "RPBE's values are less sure, since the program warned of the path's end (lower energy magnetic state)."], "states": {"about": "All of these are r²SCAN+rVV10's, unless a key names another method. An atom's number is its place in the cell, and a bonded neighbour is any atom within about 1.3 times the sum of the covalent radii, which at a saddle can be a mere contact. Energies count from the surface before the step, with any arriving gas far away. An imaginary wavenumber is from DFT's curvature along a direction that the optimiser's model gave, so its size is a lower limit. Atoms' moments are Hirshfeld's. Where a molecule has no bound empty level, its LUMO is a state of its box. A d band's centre is taken from 10 eV below the Fermi level to 5 eV above. The dipole is the whole cell's, and is positive where its positive end is on top.", "in_order": [{"state": "the surface before the step", "is": "a minimum", "bonded_neighbours_Å": {"Ni51": "9 Ni at 2.44 to 2.45"}, "bader_charges_e": {"Ni51": -0.03}, "moments_muB": {"cell": 50.64, "Ni51": 0.81}, "work_function_eV": 4.99, "d_band_centres_from_the_fermi_level_eV": {"Ni51": -1.93}, "cell's_moment_by_method_muB": {"r²SCAN+rVV10": 50.6, "rev-vdW-DF2": 41.1, "RPBE": 41.9}, "dipole_e_Å": 0.0}, {"state": "the arriving gas", "is": "a molecule of WCl₅", "lengths_Å": {"W65–Cl66": 2.31}, "bonded_neighbours_Å": {"W65": "Cl70 2.23, Cl69 2.23, Cl67 2.24, Cl68 2.31, Cl66 2.31", "Cl66": "W65 2.31"}, "bader_charges_e": {"W65": 2.25, "Cl66": -0.49}, "moments_muB": {"molecule": 1.0, "W65": 0.74}, "homo_lumo_gap_eV": {"r²SCAN+rVV10": 0.53}}, {"state": "the path's start", "is": "a minimum", "energy_eV": -4.07, "lengths_Å": {"W65–Cl66": 2.51, "Cl66–Ni51": 3.01}, "bonded_neighbours_Å": {"Ni51": "9 Ni at 2.34 to 2.49, W65 2.34", "W65": "Cl70 2.33, Cl67 2.39, Cl68 2.40, Cl66 2.51, Cl69 2.52, Ni51 2.34, Ni62 2.69, Ni50 2.69", "Cl66": "Ni63 2.36, Ni52 2.38, W65 2.51"}, "bader_charges_e": {"Ni51": -0.18, "W65": 1.71, "Cl66": -0.54, "sum over the atoms from the gas": -0.92}, "moments_muB": {"cell": 50.5, "Ni51": 0.32, "W65": 0.83, "Cl66": 0.07}, "work_function_eV": 5.53, "dipole_e_Å": -0.25, "other_bonds_since_the_reactants": "Ni50–W65, Ni50–Cl68, Ni51–W65, Ni52–Cl66, Ni55–Cl69, Ni56–Cl69, Ni62–W65, Ni62–Cl67 and 1 more formed"}, {"state": "the saddle", "is": "a saddle", "energy_eV": -4.0, "lengths_Å": {"W65–Cl66": 2.96, "Cl66–Ni51": 3.33}, "imaginary_wavenumber_per_cm": 91, "bonded_neighbours_Å": {"Ni51": "W65 2.29, 9 Ni at 2.34 to 2.50", "W65": "Ni51 2.29, Ni62 2.70, Ni50 2.76, Cl70 2.31, Cl68 2.35, Cl67 2.40, Cl69 2.56, Cl66 2.96", "Cl66": "Ni63 2.32, Ni52 2.33, Ni64 2.49, W65 2.96"}, "bader_charges_e": {"Ni51": -0.24, "W65": 1.65, "Cl66": -0.54, "sum over the atoms from the gas": -0.97}, "moments_muB": {"cell": 50.76, "Ni51": 0.33, "W65": 0.94, "Cl66": 0.07}, "work_function_eV": 5.43, "dipole_e_Å": -0.2, "other_bonds_since_the_reactants": "Ni50–W65, Ni50–Cl68, Ni51–W65, Ni52–Cl66, Ni55–Cl69, Ni56–Cl69, Ni62–W65, Ni62–Cl67 and 2 more formed"}, {"state": "the path's end", "is": "a minimum", "energy_eV": -4.27, "lengths_Å": {"W65–Cl66": 4.07, "Cl66–Ni51": 3.55}, "bonded_neighbours_Å": {"Ni51": "W65 2.30, 9 Ni at 2.42 to 2.49", "W65": "Cl70 2.28, Cl67 2.42, Cl69 2.43, Cl68 2.46, Ni51 2.30, Ni50 2.55, Ni55 2.69, Ni62 3.08", "Cl66": "Ni64 2.22, Ni63 2.33, Ni52 2.36"}, "bader_charges_e": {"Ni51": -0.21, "W65": 1.54, "Cl66": -0.5, "sum over the atoms from the gas": -1.09}, "moments_muB": {"cell": 50.73, "Ni51": 0.34, "W65": 0.87, "Cl66": 0.08}, "work_function_eV": 5.27, "dipole_e_Å": -0.13, "other_bonds_since_the_reactants": "Ni49–Cl68, Ni50–W65, Ni50–Cl68, Ni51–W65, Ni52–Cl66, Ni55–W65, Ni55–Cl69, Ni62–W65 and 3 more formed"}]}, "structures": {"about": "Positions in Å of the reacting groups and the atoms that hold them, with the vacuum along +z. The slab is periodic in its plane, so two bonded atoms may be printed a cell apart. The minima and saddles are r²SCAN+rVV10's.", "the path's start": "Ni49 4.92 -2.85 11.96; Ni50 3.70 -0.73 12.11; Ni51 2.46 1.41 11.86; Ni52 1.23 3.53 12.04; Ni55 4.93 1.43 12.02; Ni56 3.69 3.53 12.04; Ni62 1.21 -0.73 12.11; Ni63 -0.01 1.43 12.02; Ni64 -1.25 3.55 11.94; W65 2.46 0.63 14.07; Cl66 0.67 2.40 14.07; Cl67 0.76 -1.05 14.31; Cl68 4.14 -1.06 14.30; Cl69 4.25 2.40 14.06; Cl70 2.46 0.98 16.37", "the saddle": "Ni49 4.92 -2.82 11.95; Ni50 3.70 -0.73 12.12; Ni51 2.44 1.42 11.84; Ni52 1.25 3.56 12.01; Ni55 4.91 1.42 12.03; Ni56 3.68 3.53 12.05; Ni62 1.20 -0.73 12.11; Ni63 -0.01 1.40 12.00; Ni64 -1.24 3.54 12.00; W65 2.36 0.76 14.03; Cl66 0.16 2.72 13.89; Cl67 0.66 -0.91 14.31; Cl68 3.99 -0.89 14.40; Cl69 4.27 2.46 14.08; Cl70 2.08 1.44 16.23", "the path's end": "Ni49 4.91 -2.83 11.96; Ni50 3.69 -0.73 11.95; Ni51 2.49 1.42 11.97; Ni52 1.24 3.55 12.04; Ni55 4.93 1.44 12.07; Ni56 3.67 3.56 11.99; Ni62 1.22 -0.72 12.15; Ni63 0.00 1.40 12.02; Ni64 -1.28 3.56 11.98; W65 3.23 0.69 14.02; Cl66 -0.19 2.89 13.80; Cl67 1.31 -0.72 14.45; Cl68 4.55 -1.38 14.07; Cl69 5.37 1.79 14.28; Cl70 2.47 2.13 15.62"}, "notes_on_the_results": {"doubts": ["The program warned of the electronic state or energy of the lowest product (changed order).", "The single point of the path's start has a force of 0.32 eV/Å, where the run that made its structure had 0.03."]}, "run_times": ["search for the step's paths with the learned potential PET-MAD and D3(BJ) (70 atoms): 1,883 s on 16 vCPUs (AMD EPYC).", "first guesses at the step's saddles with the learned potential PET-MAD and D3(BJ) (70 atoms): 327 s on 16 vCPUs (AMD EPYC).", "searches for saddles and their ends with a learned potential, and not DFT, 3 runs (70 atoms): 30 to 116 s each on one shared H100.", "turning groups about their bonds, with no energies: 2 s on 4 vCPUs (AMD EPYC).", "relaxations with a learned potential, and not DFT, 2 runs (70 atoms): 25 to 50 s each on one shared H100.", "checks of the proposed structures with the learned potential PET-MAD and D3(BJ), 2 runs (70 atoms): 14 to 79 s each on 8 vCPUs (AMD EPYC, Intel Xeon).", "r²SCAN+rVV10 relaxation in our DFT code, with the learned potential PET-MAD choosing the steps, 9 runs (64 to 70 atoms): 638 to 2,049 s each on 16 vCPUs (AMD EPYC, Intel Xeon).", "r²SCAN+rVV10 single point in our DFT code, with a search for lower electronic states, 12 runs (64 to 70 atoms): 402 to 1,476 s each on 16 vCPUs (AMD EPYC, AMD EPYC 9755, Intel Xeon, Intel Xeon 6975P-C).", "r²SCAN+rVV10 relaxation of a molecule in our DFT code, with the learned potential PET-MAD choosing the steps (6 atoms): 114 s on 8 vCPUs (AMD EPYC).", "r²SCAN+rVV10 single point of a molecule in our DFT code, with a search for lower electronic states (6 atoms): 55 s on 8 vCPUs (AMD EPYC).", "r²SCAN+rVV10 search for saddles and their ends in our DFT code, with the learned potential PET-MAD choosing the steps (70 atoms): 55,683 s on 16 vCPUs (Intel Xeon).", "search for the lowest product with the learned potential PET-MAD and D3(BJ) (70 atoms): 298 s on 16 vCPUs (AMD EPYC).", "rev-vdW-DF2 single point in our DFT code, with a search for lower electronic states, 2 runs (64 to 70 atoms): 217 to 597 s each on 16 vCPUs (AMD EPYC, Intel Xeon).", "RPBE single point in our DFT code, with a search for lower electronic states, 2 runs (64 to 70 atoms): 251 to 277 s each on 16 vCPUs (AMD EPYC 9755, Intel Xeon).", "rev-vdW-DF2 single point of a molecule in our DFT code, with a search for lower electronic states (6 atoms): 60 s on 8 vCPUs (AMD EPYC).", "RPBE single point of a molecule in our DFT code, with a search for lower electronic states (6 atoms): 35 s on 8 vCPUs (AMD EPYC).", "rev-vdW-DF2 single points on 3 structures in our DFT code, with a search for lower electronic states (70 atoms): 1,203 s on 16 vCPUs (Intel Xeon).", "RPBE single points on 3 structures in our DFT code, with a search for lower electronic states (70 atoms): 1,001 s on 16 vCPUs (AMD EPYC 9755).", "r²SCAN+rVV10 force constants by finite differences in our DFT code, 4 runs (64 to 70 atoms): 1,036 to 3,231 s each on 16 vCPUs (AMD EPYC, Intel Xeon).", "r²SCAN+rVV10 force constants by finite differences in our DFT code (6 atoms): 316 s on 8 vCPUs (AMD EPYC)."]}